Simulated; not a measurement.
{"series": "Loss of OAc from Al(OAc)Z2 as a radical, in the gas", "what_changes": "the ligand Z, which stays", "about": "These values are gathered from the members' own records, and the series may have further members that aren't given here. A pair of members is compared in the methods that have both. The methods disagree on it if two put it in opposite orders, each by more than any stated margin, and it's otherwise too close to tell if one is within that margin. Signs are counted likewise. A percentage is null where the mean size is within the margin. Agreement between methods doesn't show that they're right.", "quantities": [{"quantity": "the reaction's enthalpy at 298 K, in kJ/mol", "methods_and_checks": ["Single points, in Gaussian bases, on PBE0-D3(BJ) structures, with shared vibrational and spin–orbit terms. CCSD(T) is in a triple-zeta basis, with MP2's correction to quadruple zeta. A member may never have been made. The check that follows covers only the members that are marked as within it. On 36 measured main-group bond enthalpies (nearly all to H, halogens or alkyls, and none of them to Ga or In), ωB97M-V is off by a mean of 10 kJ/mol (3.1%), and passes the marks that were set beforehand."], "members": [{"member": "AlMe2(OAc) (Z = Me)", "note": "The DFT code warned of OAc in CCSD(T) (other roots, reference not lowest), so that method's value is less sure.", "ωB97M-V": 599.9, "PBE0-D3(BJ)": 557.0, "r²SCAN-D4": 546.1, "ωB97M(2)": 589.6, "CCSD(T)": 592.2}, {"member": "AlCl2(OAc) (Z = Cl)", "note": "The DFT code warned of OAc in CCSD(T) (other roots, reference not lowest), so that method's value is less sure.", "ωB97M-V": 587.1, "PBE0-D3(BJ)": 546.6, "r²SCAN-D4": 535.0, "ωB97M(2)": 576.5, "CCSD(T)": 582.8}, {"member": "Al(OAc)3 (Z = OAc, acetato)", "note": "The DFT code warned of OAc in CCSD(T) (other roots, reference not lowest), so that method's value is less sure.", "ωB97M-V": 603.8, "PBE0-D3(BJ)": 553.9, "r²SCAN-D4": 544.4, "ωB97M(2)": 585.4, "CCSD(T)": 588.9}], "agreement": {"margin": 4.0, "all methods": {"on_each_member's_sign": {"agree": 3, "disagree": 0}, "on_each_pair's_order": {"agree": 2, "disagree": 0, "too_close_to_tell": 1}}, "PBE0-D3(BJ) against ωB97M-V": {"on_each_member's_sign": {"agree": 3, "disagree": 0}, "on_each_pair's_order": {"agree": 2, "disagree": 0, "too_close_to_tell": 1}, "mean_difference": -44.4, "mean_absolute_difference_as_percent_of_the_mean_size": 7.4, "mean_absolute_difference_in_changes_between_members_as_percent_of_their_mean_size": 56.3}, "r²SCAN-D4 against ωB97M-V": {"on_each_member's_sign": {"agree": 3, "disagree": 0}, "on_each_pair's_order": {"agree": 2, "disagree": 0, "too_close_to_tell": 1}, "mean_difference": -55.1, "mean_absolute_difference_as_percent_of_the_mean_size": 9.2, "mean_absolute_difference_in_changes_between_members_as_percent_of_their_mean_size": 43.7}, "ωB97M(2) against ωB97M-V": {"on_each_member's_sign": {"agree": 3, "disagree": 0}, "on_each_pair's_order": {"agree": 2, "disagree": 0, "too_close_to_tell": 1}, "mean_difference": -13.1, "mean_absolute_difference_as_percent_of_the_mean_size": 2.2, "mean_absolute_difference_in_changes_between_members_as_percent_of_their_mean_size": 48.5}, "CCSD(T) against ωB97M-V": {"on_each_member's_sign": {"agree": 3, "disagree": 0}, "on_each_pair's_order": {"agree": 2, "disagree": 0, "too_close_to_tell": 1}, "mean_difference": -8.97, "mean_absolute_difference_as_percent_of_the_mean_size": 1.5, "mean_absolute_difference_in_changes_between_members_as_percent_of_their_mean_size": 63.5}}}]}